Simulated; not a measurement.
{"material": "V₃Sb on Si(111)", "family": "metallic compounds on silicon and germanium", "design": {"semiconductor": "Si", "face": "(111)", "contact": "V3Sb"}, "name": "V₃Sb on Si(111)", "semiconductor": "Si", "semiconductor_face": "(111)", "contact": "V3Sb", "contact_structure": "relaxed from COD 1538993", "contact_space_group": "Pm-3n", "spin": "none, so any magnetic order is left out", "terminating_element": null, "segregated_element": null, "method": "Periodic cells of alternating semiconductor and contact, each with two interfaces and its own orientation of the contact, which takes the strain. The learned potential PET-MAD chose each cell's endings and arrangement. Our DFT code then relaxed all but the semiconductor's middle in r²SCAN (PAW, 480 eV). A barrier joins r²SCAN's Fermi level to the bulk's HSE06 band edges through the electrostatic potential in that middle, with spin–orbit coupling in the valence edge. It and the interface energy are means of the cell's two interfaces. The interface energy is against the bulk semiconductor and the strained contact, whose strain energy is the learned potential's, at the chemical potentials given, which are in the middle of any range that is left free, and against the pure element for any added atoms. That with no reservoir has each cell at the potentials that favour it least, of those that the two crystals allow. A relaxation has settled once its forces are under 0.12 eV/Å and the next step promises under 0.03 eV, or once they are under 0.35 eV/Å and two steps have gained under 0.03 eV.", "check_against_measurements": {"summary": "This method failed its comparison with measurements on such contacts. Against published barriers of 12 compound contacts on Si and Ge, half of them sputtered nitrides and most with one reading, it was 0.30 eV off (root mean square). The difference between two contacts was 0.36 eV off, which is worse than the 0.26 eV of predicting none, and had the right sign in only 7 of 18 pairs that differ by 0.2 eV or more. Three of the nitrides, including the worst miss, had an amorphous layer at the interface, which the calculation lacks, but it fails without them too. SiGe and interface energies are unchecked. So these values are this method's, and aren't known to be a real contact's.", "properties": {}}, "notes": ["every interface is clean and at 0 K; the search lets the outer 3 to 4 Å of each crystal mix, which for a reactive metal can take up most or all of the contact, as that may be only 11 Å thick", "the search is short and can miss the lowest arrangement, and the barriers have no image lowering or band bending", "the k-mesh is shifted to leave out the zone's centre, so states at a band's very edge aren't sampled; a negative barrier means that the Fermi level lies in the band, and its size is rough", "VASP supplied the band edges' small steps from the k-mesh to the true extrema, and the spin–orbit shift"], "caution": "Some of these results are doubtful; see the notes after them.", "electron_barrier_eV": 0.31, "hole_barrier_eV": 0.81, "hse06_band_gap_eV": 1.12, "interface_energy_J_per_m2": 0.68, "interface_energy_with_no_reservoir_J_per_m2": 0.95, "values_are": "means over the cells", "cells_without_a_result": 0, "barrier_standard_error_eV": 0.14, "barrier_standard_error_is": "from the 0.14 eV by which such a contact's cells usually scatter", "chemical_potentials_against_the_elements_eV": {"Si": 0.0, "V": -0.19, "Sb": -0.56}, "cells": [{"contact_face": "(111)", "contact_strains_percent": [-4.0, -4.0], "area_angstrom2": 38.4, "formula": "Sb9Si46V34", "electron_barrier_eV": 0.31, "hole_barrier_eV": 0.81, "interface_energy_J_per_m2": 0.68, "rough_electron_barriers_at_the_semiconductors_upper_and_lower_faces_from_the_field_in_its_middle_eV": [0.18, 0.44], "depth_of_the_deepest_atom_whose_bonding_differs_from_the_bulks_angstrom": 4.0, "k_mesh": [6, 6, 1], "largest_force_eV_per_angstrom": 0.066, "relaxation_settled": true, "thickest_mixed_layer_angstrom": 2.5, "contact_atoms": 43, "contact_atoms_over_3.6_angstrom_from_the_semiconductors": 25, "structure_from_the_learned_potential": {"lattice_angstrom": [[0.0, 6.662, 0.0], [-5.77, -3.331, 0.0], [0.086, -2.084, 37.459]], "species": ["V", "V", "V", "Sb", "V", "V", "V", "Sb", "V", "V", "V", "Si", "Si", "Si", "Si", "Si", "V", "V", "Si", "Si", "Si", "Si", "Si", "Si", "Si", "Si", "Si", "Si", "Si", "Si", "Si", "Si", "Si", "Si", "Si", "Si", "Si", "Si", "Si", "Si", "Si", "Si", "Si", "Si", "Si", "Si", "Si", "Si", "Si", "Si", "Si", "Si", "Si", "Si", "V", "V", "Si", "Si", "Si", "Si", "Si", "V", "V", "V", "Sb", "V", "V", "V", "Sb", "V", "V", "V", "Sb", "V", "V", "V", "Sb", "V", "V", "V", "Sb", "V", "V", "V", "Sb", "V", "V", "V", "Sb"], "cartesian_positions_angstrom": [[-4.642, 1.819, -15.08], [-0.317, 2.672, -15.074], [-1.744, 5.158, -15.075], [-2.235, 0.994, -14.225], [-4.148, -0.763, -13.534], [-2.795, 3.528, -13.531], [-5.529, -3.102, -13.521], [-0.296, 4.332, -13.002], [-2.255, -0.752, -12.058], [-0.757, 1.858, -12.049], [-3.667, 1.886, -12.004], [-4.173, -2.337, -11.503], [-0.235, 6.249, -10.885], [-4.438, -0.055, -10.808], [-2.032, 3.512, -10.752], [-2.21, 0.926, -10.215], [-4.158, 2.493, -9.502], [-5.74, -1.61, -9.473], [-3.884, 0.023, -8.39], [-1.951, 3.297, -8.347], [-5.841, 3.25, -7.878], [-3.86, 4.449, -7.495], [-1.993, 1.12, -7.441], [-5.795, 0.998, -7.461], [-1.923, 1.11, -5.104], [-3.846, -2.221, -5.104], [0.0, 4.442, -5.104], [0.0, 2.221, -4.318], [-1.923, -1.11, -4.318], [-3.846, 2.221, -4.318], [0.0, 2.221, -1.963], [-1.923, -1.11, -1.963], [-3.846, 2.221, -1.963], [-3.846, 0.0, -1.178], [0.0, 6.662, -1.178], [-1.923, 3.331, -1.178], [-3.846, 0.0, 1.178], [0.0, 6.662, 1.178], [-1.923, 3.331, 1.178], [-1.923, 1.11, 1.963], [-3.846, -2.221, 1.963], [0.0, 4.442, 1.963], [-1.923, 1.11, 4.318], [-3.846, -2.221, 4.318], [0.0, 4.442, 4.318], [0.0, 2.221, 5.104], [-1.923, -1.11, 5.104], [-3.846, 2.221, 5.104], [-3.961, 2.133, 7.377], [-0.044, 2.252, 7.506], [-1.918, 5.475, 7.484], [-5.77, 3.361, 8.296], [-2.101, 3.191, 8.282], [-3.805, -0.022, 8.364], [-0.272, 4.299, 9.342], [-4.034, 2.198, 9.831], [-2.227, -1.074, 10.236], [-0.075, 0.111, 10.778], [-2.096, 3.149, 10.807], [-4.27, 0.108, 10.958], [-0.227, 2.2, 11.833], [-2.145, 0.654, 12.03], [-3.634, -2.002, 12.047], [-0.673, 4.755, 12.083], [-4.065, 2.24, 13.04], [-1.594, 3.076, 13.642], [-4.605, -0.306, 13.642], [-0.255, 0.619, 13.681], [-2.167, -1.087, 14.271], [-5.516, 1.424, 15.124], [-2.642, 1.41, 15.133], [-4.069, 3.897, 15.137], [-0.227, 2.247, 15.853], [-0.765, -0.285, 16.542], [-3.538, -0.285, 16.55], [-2.149, 3.972, 16.549], [-4.075, 2.243, 17.29], [-4.594, -1.898, 18.034], [-1.631, 1.434, 18.036], [-0.226, 3.862, 18.037], [-2.15, -1.088, 18.766], [-2.674, 3.047, 19.492], [-5.469, 3.053, 19.493], [-4.075, 0.629, 19.492], [-0.226, 2.243, 20.228], [-0.756, 4.771, 20.978], [-3.542, -1.895, 20.982], [-2.149, 0.52, 20.981], [-4.073, 2.242, 21.69]]}, "structure_relaxed_in_r2scan": {"lattice_angstrom": [[0.0, 6.662, 0.0], [-5.77, -3.331, 0.0], [0.094, -2.106, 37.447]], "species": ["V", "V", "V", "Sb", "V", "V", "V", "Sb", "V", "V", "V", "Si", "Si", "Si", "Si", "Si", "V", "V", "Si", "Si", "Si", "Si", "Si", "Si", "Si", "Si", "Si", "Si", "Si", "Si", "Si", "Si", "Si", "Si", "Si", "Si", "Si", "Si", "Si", "Si", "Si", "Si", "Si", "Si", "Si", "Si", "Si", "Si", "Si", "Si", "Si", "Si", "Si", "Si", "V", "V", "Si", "Si", "Si", "Si", "Si", "V", "V", "V", "Sb", "V", "V", "V", "Sb", "V", "V", "V", "Sb", "V", "V", "V", "Sb", "V", "V", "V", "Sb", "V", "V", "V", "Sb", "V", "V", "V", "Sb"], "cartesian_positions_angstrom": [[-4.658, 1.854, -15.004], [-0.346, 2.712, -15.027], [-1.726, 5.184, -15.015], [-2.255, 1.012, -14.16], [-4.178, -0.755, -13.454], [-2.791, 3.58, -13.502], [-5.535, -3.104, -13.486], [-0.291, 4.356, -12.934], [-2.263, -0.755, -11.99], [-0.747, 1.906, -11.981], [-3.69, 1.916, -11.95], [-4.205, -2.339, -11.456], [-0.276, 6.297, -10.76], [-4.426, -0.06, -10.791], [-2.066, 3.546, -10.737], [-2.238, 1.003, -10.198], [-4.205, 2.454, -9.4], [-5.733, -1.545, -9.362], [-3.882, 0.039, -8.395], [-1.974, 3.284, -8.368], [-5.826, 3.273, -7.704], [-3.859, 4.452, -7.485], [-2.013, 1.105, -7.452], [-5.832, 0.992, -7.477], [-1.923, 1.11, -5.104], [-3.846, -2.221, -5.104], [0.0, 4.442, -5.104], [0.0, 2.221, -4.318], [-1.923, -1.11, -4.318], [-3.846, 2.221, -4.318], [0.0, 2.221, -1.963], [-1.923, -1.11, -1.963], [-3.846, 2.221, -1.963], [-3.846, 0.0, -1.178], [0.0, 6.662, -1.178], [-1.923, 3.331, -1.178], [-3.846, 0.0, 1.178], [0.0, 6.662, 1.178], [-1.923, 3.331, 1.178], [-1.923, 1.11, 1.963], [-3.846, -2.221, 1.963], [0.0, 4.442, 1.963], [-1.923, 1.11, 4.318], [-3.846, -2.221, 4.318], [0.0, 4.442, 4.318], [0.0, 2.221, 5.104], [-1.923, -1.11, 5.104], [-3.846, 2.221, 5.104], [-3.984, 2.089, 7.383], [-0.055, 2.251, 7.505], [-1.946, 5.463, 7.469], [-5.81, 3.363, 8.297], [-2.105, 3.197, 8.299], [-3.794, -0.073, 8.411], [-0.233, 4.321, 9.328], [-4.032, 2.234, 9.779], [-2.217, -1.04, 10.254], [-0.048, 0.151, 10.782], [-2.121, 3.153, 10.848], [-4.237, 0.162, 10.979], [-0.209, 2.235, 11.819], [-2.115, 0.668, 12.056], [-3.647, -1.984, 12.027], [-0.641, 4.742, 12.027], [-4.073, 2.264, 13.019], [-1.61, 3.064, 13.648], [-4.6, -0.266, 13.656], [-0.239, 0.656, 13.669], [-2.146, -1.078, 14.271], [-5.504, 1.44, 15.113], [-2.663, 1.419, 15.13], [-4.043, 3.905, 15.143], [-0.222, 2.259, 15.856], [-0.766, -0.268, 16.571], [-3.525, -0.284, 16.562], [-2.152, 3.981, 16.546], [-4.072, 2.25, 17.304], [-4.617, -1.885, 18.059], [-1.62, 1.446, 18.039], [-0.217, 3.861, 18.062], [-2.151, -1.08, 18.787], [-2.682, 3.055, 19.53], [-5.451, 3.053, 19.512], [-4.081, 0.646, 19.514], [-0.227, 2.251, 20.257], [-0.776, 4.789, 21.012], [-3.539, -1.892, 21.0], [-2.145, 0.518, 21.029], [-4.077, 2.253, 21.724]]}}], "notes_on_the_results": {"notes": ["in its cell the two crystals have mixed, so the interface isn't abrupt: the barrier there is that of the mixed layer found, and not of the contact's own crystal and face, and the interface energy includes the heat of that reaction, as far as this thin cell and short search let it go", "the search could add or remove atoms at the chemical potentials given, as if from a reservoir, and the interface energy includes what that gained; had the two crystals been their only source, with pure elements left over, the same cells would give 0.95 J/m², or less if those elements reacted in turn"]}, "run_times": ["structure search with the learned potential PET-MAD (89 atoms): 460 s on 16 vCPUs (AMD EPYC).", "r²SCAN relaxation in our DFT code (89 atoms): 88 s on 16 vCPUs (AMD EPYC).", "r²SCAN single point in our DFT code (89 atoms): 604 s on 16 vCPUs (AMD EPYC)."]}